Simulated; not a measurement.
{"formula": "Sr4Ir6O19", "space_group": "I23", "property": "phonon spectrum", "method": {"name": "harmonic phonons by finite displacements in r²SCAN", "program": "The DFT code for the forces and phonopy 4.13 for the interpolation, with our own scripts for the force constants and sums", "known_error": "In our tests on crystals that r²SCAN makes magnetic metals, the highest optical frequency at Γ, without any longitudinal shift, was typically 4% from the measured one and at worst 19% (12 crystals), but it gave a stable ferromagnet (hcp Co) a large imaginary mode in two programs."}, "notes": ["The force constants are from frozen waves at 3 distinct wavevectors, on a superlattice that is at least 16 Å across.", "The k-mesh stands for a supercell 37 Å across, and not the 48 or more that we aim at in a metal, to keep within our limits on one calculation's memory and time.", "The electrons are smeared by 0.15 eV, which weakens any anomaly that comes from the Fermi surface.", "The sums over the modes are given whether or not the crystal survives to each temperature, and leave out anharmonicity, thermal expansion, the electrons' part and the spins' part.", "The k-points can move a metal's low modes far: in our tests a denser mesh raised one by half in one metal, and made a large imaginary one real in another.", "The spectrum is that of this magnetic state, and weak moments that the real metal lacks could hide an instability.", "An instability that the Fermi surface causes between the calculated wavevectors could be missed, as could a weak one to a uniform strain.", "The Debye temperature is that of a Debye spectrum with the same mean frequency, and can lie far from the usual one, which rests on the sound waves.", "The dispersion's lines are in the reciprocal axes of the conventional cell, and run from Γ up to the wave that doubles the primitive cell. A point with * is interpolated, which is least sure for the lowest branches, and can make a real mode imaginary.", "The values leave out spin–orbit coupling.", "The remaining notes are on the crystal's structure and ground state.", "Without a U, r²SCAN can turn an insulating oxide or halide with moments into a metal.", "The magnetic orders were compared without spin–orbit coupling, which is strong on Ir, and can change which is lowest.", "r²SCAN can give a metal moments that are too large, or that the real one lacks, and can choose the wrong order."], "caution": "Some of these results are doubtful; see the notes after them.", "structure": {"cell": {"a": 9.273}, "sites": [["Sr", "8c", 0.1488, 0.1488, 0.1488], ["Ir", "12e", 0.1613, 0.5, 0], ["O", "2a", 0, 0, 0], ["O", "12d", 0.3595, 0, 0], ["O", "24f", -0.0039, 0.2918, 0.3397]], "relaxed_in": "r²SCAN", "starting_structure": "a calculated one from the Alexandria database"}, "values": {"has_imaginary_modes": false, "highest_frequency_cm-1": 723, "optical_frequencies_at_gamma_cm-1": [69, 69, 69, 88, 88, 88, 107, 107, 107, 113, 113, 118, 118, 118, 138, 138, 138, 146, 160, 160, 160, 167, 178, 178, 178, 206, 206, 206, 207, 207, 212, 244, 244, 244, 310, 310, 310, 319, 319, 322, 322, 322, 352, 352, 352, 358, 358, 358, 359, 359, 376, 385, 385, 385, 477, 477, 477, 482, 482, 482, 526, 526, 531, 531, 531, 532, 532, 532, 566, 566, 566, 567, 649, 658, 658, 658, 685, 685, 690, 690, 690, 718, 718, 718], "frequencies_at_zone_boundary_cm-1": {"N": [42, 54, 61, 70, 76, 80, 87, 89, 90, 94, 99, 104, 115, 119, 120, 120, 120, 122, 127, 142, 154, 158, 165, 166, 175, 176, 179, 186, 192, 198, 211, 214, 217, 244, 251, 266, 283, 286, 294, 297, 310, 315, 320, 334, 335, 342, 348, 348, 360, 371, 379, 381, 384, 387, 391, 399, 415, 425, 429, 472, 482, 482, 485, 523, 526, 530, 530, 532, 539, 541, 545, 551, 553, 580, 594, 632, 636, 655, 669, 687, 689, 693, 699, 702, 716, 717, 720], "H": [51, 51, 51, 73, 73, 73, 97, 97, 97, 108, 108, 112, 112, 112, 117, 117, 117, 139, 139, 139, 152, 152, 152, 171, 174, 174, 176, 176, 176, 220, 220, 220, 225, 256, 256, 256, 258, 258, 294, 294, 294, 316, 316, 316, 341, 348, 348, 348, 368, 368, 372, 372, 372, 381, 386, 386, 386, 472, 472, 472, 479, 479, 479, 530, 530, 530, 530, 530, 539, 539, 539, 546, 567, 567, 567, 653, 653, 653, 655, 655, 691, 691, 691, 703, 723, 723, 723]}, "dispersion_cm-1": {"(ζ, 0, 0)": {"ζ = 0": [0, 0, 0, 69, 69, 69, 88, 88, 88, 107, 107, 107, 113, 113, 118, 118, 118, 138, 138, 138, 146, 160, 160, 160, 167, 178, 178, 178, 206, 206, 206, 207, 207, 212, 244, 244, 244, 310, 310, 310, 319, 319, 322, 322, 322, 352, 352, 352, 358, 358, 358, 359, 359, 376, 385, 385, 385, 477, 477, 477, 482, 482, 482, 526, 526, 531, 531, 531, 532, 532, 532, 566, 566, 566, 567, 649, 658, 658, 658, 685, 685, 690, 690, 690, 718, 718, 718], "ζ = 1/2*": [32, 41, 66, 70, 77, 80, 83, 88, 90, 97, 99, 106, 110, 117, 120, 121, 123, 129, 133, 142, 152, 155, 160, 168, 171, 177, 179, 179, 193, 205, 211, 212, 216, 231, 251, 255, 278, 281, 298, 305, 309, 313, 323, 324, 335, 347, 348, 351, 359, 364, 369, 370, 381, 385, 385, 390, 406, 429, 471, 474, 481, 482, 485, 524, 528, 528, 530, 533, 535, 537, 539, 552, 565, 575, 580, 633, 654, 655, 659, 679, 690, 690, 696, 700, 717, 720, 721], "ζ = 1": [51, 51, 51, 73, 73, 73, 97, 97, 97, 108, 108, 112, 112, 112, 117, 117, 117, 139, 139, 139, 152, 152, 152, 171, 174, 174, 176, 176, 176, 220, 220, 220, 225, 256, 256, 256, 258, 258, 294, 294, 294, 316, 316, 316, 341, 348, 348, 348, 368, 368, 372, 372, 372, 381, 386, 386, 386, 472, 472, 472, 479, 479, 479, 530, 530, 530, 530, 530, 539, 539, 539, 546, 567, 567, 567, 653, 653, 653, 655, 655, 691, 691, 691, 703, 723, 723, 723]}, "(ζ, ζ, 0)": {"ζ = 0": [0, 0, 0, 69, 69, 69, 88, 88, 88, 107, 107, 107, 113, 113, 118, 118, 118, 138, 138, 138, 146, 160, 160, 160, 167, 178, 178, 178, 206, 206, 206, 207, 207, 212, 244, 244, 244, 310, 310, 310, 319, 319, 322, 322, 322, 352, 352, 352, 358, 358, 358, 359, 359, 376, 385, 385, 385, 477, 477, 477, 482, 482, 482, 526, 526, 531, 531, 531, 532, 532, 532, 566, 566, 566, 567, 649, 658, 658, 658, 685, 685, 690, 690, 690, 718, 718, 718], "ζ = 1/4*": [21, 39, 54, 67, 74, 77, 84, 85, 90, 93, 105, 107, 110, 117, 118, 120, 122, 129, 133, 140, 151, 160, 162, 168, 172, 175, 178, 187, 194, 199, 208, 210, 212, 224, 249, 262, 264, 291, 304, 305, 315, 318, 321, 330, 332, 344, 348, 350, 358, 366, 367, 370, 376, 382, 385, 390, 395, 453, 456, 474, 482, 483, 485, 526, 527, 527, 529, 531, 536, 538, 539, 556, 562, 573, 583, 637, 647, 656, 667, 685, 689, 689, 694, 696, 717, 718, 719], "ζ = 1/2": [42, 54, 61, 70, 76, 80, 87, 89, 90, 94, 99, 104, 115, 119, 120, 120, 120, 122, 127, 142, 154, 158, 165, 166, 175, 176, 179, 186, 192, 198, 211, 214, 217, 244, 251, 266, 283, 286, 294, 297, 310, 315, 320, 334, 335, 342, 348, 348, 360, 371, 379, 381, 384, 387, 391, 399, 415, 425, 429, 472, 482, 482, 485, 523, 526, 530, 530, 532, 539, 541, 545, 551, 553, 580, 594, 632, 636, 655, 669, 687, 689, 693, 699, 702, 716, 717, 720]}, "(ζ, ζ, ζ)": {"ζ = 0": [0, 0, 0, 69, 69, 69, 88, 88, 88, 107, 107, 107, 113, 113, 118, 118, 118, 138, 138, 138, 146, 160, 160, 160, 167, 178, 178, 178, 206, 206, 206, 207, 207, 212, 244, 244, 244, 310, 310, 310, 319, 319, 322, 322, 322, 352, 352, 352, 358, 358, 358, 359, 359, 376, 385, 385, 385, 477, 477, 477, 482, 482, 482, 526, 526, 531, 531, 531, 532, 532, 532, 566, 566, 566, 567, 649, 658, 658, 658, 685, 685, 690, 690, 690, 718, 718, 718], "ζ = 1/2*": [58, 63, 70, 70, 70, 82, 82, 82, 95, 97, 105, 105, 105, 117, 119, 119, 119, 126, 126, 126, 153, 162, 170, 170, 170, 180, 181, 191, 191, 191, 216, 216, 216, 262, 262, 262, 276, 277, 305, 310, 310, 310, 328, 328, 328, 345, 345, 345, 381, 381, 381, 385, 385, 385, 410, 410, 410, 424, 425, 427, 483, 483, 483, 524, 524, 524, 538, 538, 538, 547, 547, 547, 561, 564, 611, 636, 636, 636, 687, 687, 687, 693, 700, 704, 716, 716, 716], "ζ = 1": [51, 51, 51, 73, 73, 73, 97, 97, 97, 108, 108, 112, 112, 112, 117, 117, 117, 139, 139, 139, 152, 152, 152, 171, 174, 174, 176, 176, 176, 220, 220, 220, 225, 256, 256, 256, 258, 258, 294, 294, 294, 316, 316, 316, 341, 348, 348, 348, 368, 368, 372, 372, 372, 381, 386, 386, 386, 472, 472, 472, 479, 479, 479, 530, 530, 530, 530, 530, 539, 539, 539, 546, 567, 567, 567, 653, 653, 653, 655, 655, 691, 691, 691, 703, 723, 723, 723]}}, "density_of_states": {"bin_width_cm-1": 40, "percent_of_modes": [1, 6, 11, 7, 9, 5, 4, 6, 7, 9, 2, 2, 3, 11, 3, 2, 3, 8, 1]}, "mean_frequency_cm-1": 343, "mean_frequency_by_element_cm-1": {"Sr": 113, "Ir": 193, "O": 439}, "debye_temperature_of_the_mean_frequency_K": 658, "widest_gap_cm-1": 38, "branch_groups": [{"branches": 57, "range_cm-1": [0, 415], "kinetic_energy_percent": {"O": 50, "Ir": 29, "Sr": 21}}, {"branches": 6, "range_cm-1": [424, 485], "kinetic_energy_percent": {"O": 92}}, {"branches": 12, "range_cm-1": [523, 611], "kinetic_energy_percent": {"O": 94}}, {"branches": 9, "range_cm-1": [632, 704], "kinetic_energy_percent": {"O": 97}}, {"branches": 3, "range_cm-1": [716, 723], "kinetic_energy_percent": {"O": 98}}], "zero_point_energy_meV_per_atom": 63.8, "vibrational_free_energy_meV_per_atom": {"50 K": 64, "100 K": 61, "200 K": 51, "298 K": 32, "600 K": -60, "1000 K": -238}, "vibrational_entropy_J_per_K_mol_atoms": {"50 K": 1.9, "100 K": 6.1, "200 K": 14.4, "298 K": 21.4, "600 K": 36.4, "1000 K": 48.6}, "isochoric_heat_capacity_J_per_K_mol_atoms": {"50 K": 3.8, "100 K": 8.6, "200 K": 15.5, "298 K": 19.3, "600 K": 23.2, "1000 K": 24.3}, "isochoric_specific_heat_at_298_K_J_per_g_K": 0.31, "mean_on_site_force_constant_N_per_m": {"Sr": 79, "Ir": 625, "O": 210}, "rms_displacement_along_one_axis_at_298_K_Å": {"Sr": 0.104, "Ir": 0.065, "O": 0.091}, "rms_displacement_along_one_axis_at_0_K_Å": {"Sr": 0.045, "Ir": 0.026, "O": 0.056}}, "ground_state": {"method": "r²SCAN", "program": "dft", "energy_above_hull_meV_per_atom": 0, "magnetic_order": "antiferromagnetic"}, "notes_on_the_results": {"notes": ["The zone's boundary is listed only where a wave doubles the cell. The softest mode there has 61% of its kinetic energy on Ir, 20% on O and 19% on Sr, and moves the atoms mostly across the wavevector. O moves furthest.", "It's calculated as a metal, without LO–TO splitting, so if the real crystal has a gap, the top of each band of modes may be too low.", "The forces are those of its calculated antiferromagnetic order at 0 K.", "The remaining notes are on the crystal's structure and ground state.", "Spin–orbit coupling takes the ground state's density of states at the Fermi level from 0.20 to 0.41 per eV per atom.", "By the formula's charges, its Ir has four 5d electrons, and in an octahedron spin–orbit coupling usually leaves such an ion with no moment (J = 0). So the real crystal may well have no moments on Ir, and no order of them. In our tests K₂OsBr₆ and Ba₂YIrO₆ kept their moments even with the coupling, though both are really non-magnetic (Warzanowski et al., doi:10.1103/PhysRevB.108.125120, 2023; and Hammerath et al., arXiv:1707.06027, 2017)."]}, "run_times": {"this_property": ["r²SCAN single point, 69 runs (spin-polarised): from 83 s (58 atoms, 4×4×4 k-mesh) to 5.2 min (116 atoms, 32 k-points) on 16 vCPUs (AMD EPYC), summing to 3.8 h.", "phonopy, phonon spectrum and thermal properties from given force constants (29 atoms): 2 s on 4 vCPUs (AMD EPYC).", "phonopy, phonon density of states from given force constants (29 atoms): 2 s on 4 vCPUs (AMD EPYC).", "phonopy, phonon dispersion from given force constants (29 atoms): 2 s on 4 vCPUs (AMD EPYC).", "Together these used 61 vCPU-hours."]}}